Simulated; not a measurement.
{"formula": "Rb2MoBr2F4", "space_group": "I4/mmm", "property": "magnetic ordering temperature, exchange couplings and magnons", "method": {"name": "r²SCAN+U+rVV10 (U = 2.7 eV on Mo) fit to collinear orders' energies, with a classical Monte Carlo", "program": "The DFT code and UppASD 6.0.2", "known_error": "On oxides and fluorides with a U it was mostly too low, and came within a quarter of the measured ordering temperature for 7 of 9 in our first test but only 1 of 11 in a second, where it gave 0.1 to 2 times the measured one, and it was far too high for a ferromagnetic iodide."}, "notes": ["These values belong to the calculated collinear order, which may well not be the real one, and another order would have others.", "The couplings are from the energies of collinear orders, with the relaxed crystal held. 12 runs were made, in cells of up to 36 atoms. The k-meshes have 16 to 36 points.", "The model leaves out anisotropy, which can hold a collinear order against a small gain.", "The Curie–Weiss temperature is much rougher than an ordering temperature, and can have the wrong sign where couplings compete.", "A coupling's neighbours are the number of such pairs that an atom of its first site has, on average.", "With the same couplings, quantum spins S would have mean-field and Curie–Weiss temperatures (S + 1)/S times as large as these classical ones.", "With a U the couplings and magnons may still be too strong. Classical spins order too low, which can hide that in the temperature.", "The remaining notes are on the crystal's structure and ground state.", "r²SCAN+U+rVV10 can choose the wrong magnetic order, or give one to a crystal that really has none."], "caution": "Some of these results are doubtful; see the notes after them.", "values": {"curie_temperature_K": null, "mean_field_temperature_K": null, "curie_weiss_temperature_K": -0.65, "model_keeps_the_order": false, "magnon_bandwidth_meV": null, "mean_spins_with_what_they_induce_μB": {"Mo": 2.0}, "chief_couplings": [{"pair": "Mo–Mo", "distance_Å": 6.77, "neighbours": 8, "J_meV": 0.01}, {"pair": "Mo–Mo", "distance_Å": 7.06, "neighbours": 4, "J_meV": -0.03}, {"pair": "Mo–Mo", "distance_Å": 9.15, "neighbours": 2, "J_meV": -0.08}]}, "structure": {"cell": {"a": 7.057, "c": 9.147}, "sites": [["Rb", "4d", 0, 0.5, 0.25], ["Mo", "2a", 0, 0, 0], ["Br", "4e", 0, 0, 0.2854], ["F", "8i", 0.2744, 0, 0]], "relaxed_in": "r²SCAN+U+rVV10 (U = 2.7 eV on Mo)", "starting_structure": "a calculated one, made by putting other elements into a structure from the Materials Project or the Crystallography Open Database and relaxing it with the learned potential PET-OMat"}, "ground_state": {"method": "r²SCAN+U+rVV10", "program": "dft", "energy_above_hull_meV_per_atom": 0, "magnetic_order": "ferromagnetic", "kind_of_order_is_decided_in_this_method": false}, "notes_on_the_results": {"notes": ["They are fitted to E = −Σ J e·e over pairs of unit vectors, so a positive J favours parallel spins. There are 3 couplings, out to 9.1 Å, which take in those of longer bonds. The fit misses the energies by 0.00 meV per spin, where those energies span 0.31 meV per spin. One of the orders lies 0.21 meV per spin below the calculated order.", "All of one atom's couplings add up to: Mo −0.17 meV.", "Cooled in UppASD, the model ends in a spiral with a period of about 8.8 Å, 0.21 meV per spin below this order. In that state the Mo–Mo pairs at 7.06 Å that are parallel in this order have a mean cosine of −1.00, and the Mo–Mo pairs at 9.15 Å that are parallel in this order have a mean cosine of −1.00.", "In a classical Monte Carlo (UppASD) the cooled state orders at 0.67 K, against 1.0 K in mean field. Since that state isn't the collinear order that was calculated, neither of its temperatures is given as a value. The order's stiffness depends on distant couplings, which stand in for all longer ones, so the Monte Carlo's figure is rough.", "The remaining notes are on the crystal's structure and ground state.", "The magnetic order is undecided, since the lowest states are too close to rank with confidence.", "The gap depends on the order: in r²SCAN+U+rVV10 and on the same k-points, another state, with opposed spins and no net moment, has a gap that is 0.07 eV wider.", "The gap in r²SCAN+U+rVV10 may be too narrow, but a U on Mo or W can also open a gap in a crystal that is really a metal."]}, "run_times": {"this_property": ["r²SCAN+U+rVV10 single point, 8 runs (spin-polarised): from 7 s (18 atoms, 24 k-points) to 19 s (36 atoms, 16 k-points) on 16 vCPUs, summing to 1.8 min.", "r²SCAN+U+rVV10 single point, 4 runs (18 atoms, spin-polarised): from 11 s (32 k-points) to 14 s (36 k-points) on 4 vCPUs (AMD EPYC), summing to 51 s.", "UppASD, classical Heisenberg Monte Carlo temperature scan with the model's ground state (1 spin and 7 couplings per cell, supercells of some thousands of spins): 20 s on 16 vCPUs (AMD EPYC).", "Together these used 37 vCPU-minutes."]}}